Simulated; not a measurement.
{"title": "GeCl₄(g) → GeCl₃* + Cl*, at two neighbouring atoms of a step's edge (bare Si and bare Si) on otherwise H-covered Si(001)-2×1 with unrebonded SB steps", "sort": "dissociative adsorption", "process": "epitaxy on Si from the vapour, or its doping, pretreatment or contamination", "equation": "GeCl₄(g) → GeCl₃* + Cl*", "surface": "H-covered Si(001)-2×1 with unrebonded SB steps: a strip of the top layer, three dimers long, that repeats every eight surface spacings. The steps cross its dimer rows, and each atom of their edges keeps a dangling bond. Each dangling bond bears H, except at the reacting site. The site is two neighbouring atoms of a step's edge (Si and Si), which are bare. What it costs to uncover a site isn't counted. In the equation, * marks a group on the surface.", "molecules": ["germanium tetrachloride"], "series": [{"series": "dissociative adsorption, as the face changes (reaction: GeCl₄(g) → GeCl₃* + Cl*; crystal: Si; cover of the other sites: H)", "what_changes": "the face", "here": "(001)-2×1 with unrebonded SB steps, at two neighbouring atoms of a step's edge (bare Si and bare Si)"}, {"series": "dissociative adsorption, as the reaction changes (crystal: Si; face: (001)-2×1 with unrebonded SB steps; cover of the other sites: H; at two neighbouring atoms of a step's edge (bare Si and bare Si))", "what_changes": "the reaction", "here": "GeCl₄(g) → GeCl₃* + Cl*"}], "method": {"slab": "The slab has 7 atomic layers, and was built at the bulk's r²SCAN+rVV10 lattice constants. Its lowest two layers are held, as is the underside's ending of H. The top's reconstruction and cover were chosen, and weren't tested against others. For this record DFT relaxed all but the 128 held atoms of the slab's 302 (Si₂₀₄H₉₈), in a periodic cell of 15.37 by 30.75 Å at 90° (4.73 nm²) that is 27.5 Å high.", "dft": "Plane-wave PAW DFT in our DFT code, with a cutoff of 510 eV (around which the plane waves fade out), the single k-point (0.25, 0.25), Gaussian smearing of 0.02 eV and a dipole correction. Each gas is one molecule in a box, at the same cutoff. Structures were converged on r²SCAN+rVV10's own forces, to 0.03 eV/Å unless a doubt says otherwise, by our optimiser, in which a learned potential only chooses the next point. Each energy is then a single point with a search for lower electronic states, magnetic ones included. The values in HSE06-D3(BJ), rev-vdW-DF2 and RPBE are such single points on r²SCAN+rVV10's structures, and not those methods' own minima or saddles. RPBE has no dispersion term, so can put a state that dispersion binds, as it does a large adsorbed molecule, far too high.", "search": "Paths were searched with the potential PET-MAD (PET-MAD-S 1.6, learned from r²SCAN without spin), with D3(BJ) added. From 2 choices of reacting atoms it relaxed 284 poses with the bonds half made, tried to climb from 3 of them to saddles, and drove the bonds from 78 other starts, and found 38 paths, repeats included. DFT puts this surface lowest with parallel spins on its two bare atoms, but the potential knows no spin and searched on the closed shell's structure, so a radical's route could have been missed. 2 of the lowest paths were then tried in DFT. A path, or another reaction altogether, may exist.", "zero_point_terms": "They are harmonic, from the vibrations of 14 atoms at and around the reacting bonds, with all the others held. Each is for r²SCAN+rVV10's own states, and needn't suit a method whose value is between others.", "warnings": "The optimiser's points go through the program's interface for dynamics, which can warn of a trajectory's energy whenever the search jumps to an unrelated structure. A real change of electronic state at a given structure shows against its single point, and is then listed as a doubt."}, "known_errors": ["This sort of step missed our check against measurements. Against 3 measured activation energies of hydrides' and HCl's sticking on Si(001) and Ge(001), with zero-point terms added and the lowest of our mechanisms for each, r²SCAN+rVV10 was off by 0.33 eV on average (98% of their mean size), and too low in each. On the same structures the error was 0.26 eV (77%) in HSE06-D3(BJ), 0.21 eV (62%) in rev-vdW-DF2, 0.19 eV (57%) in RPBE. An apparent activation energy of sticking is only a rough measure of the saddle's energy from the gas.", "In 94 random steps of this kind, a second search with two to four times the tries found a path more than 0.1 eV lower, or one with no barrier, in 6, where barriers averaged 1.0 eV. Six slower ones hadn't ended, and neither search can find a mechanism that wasn't among its routes.", "On our structures, mostly of non-metals, VASP's single points repeated 133 of r²SCAN+rVV10's barriers to 0.008 eV on average (1% of their mean size), and 159 reaction energies to 0.012 eV (1%). A finer k-mesh moved such values by under 0.01 eV on average (under 1%), and by 0.17 eV at most.", "Energies are electronic ones, extrapolated to no smearing, with no zero-point, thermal or entropy terms and no spin–orbit coupling. They hold for this slab and coverage, and the slab's size wasn't varied for this case."], "reacting_bonds": {"where_the_product's_search_began": "GeCl₃ goes to a surface Si atom and Cl to the other", "bonds_to_form": ["Ge303–Si28", "Cl304–Si27"], "bonds_to_break": ["Ge303–Cl304"]}, "outcome": "No path for this step was found, so the barrier is unknown. One search ended thus: “A fragment took another site first.” The product is the lowest that a separate search with the potential found, relaxed by DFT.", "values": [{"quantity": "barrier", "definition": "No path was found.", "eV": null}, {"quantity": "adsorption energy", "definition": "The energy of the adsorbed complex less that of the reactants apart. It's negative where the gas binds, before it reacts. Only places near the reacting sites were searched.", "eV": {"r²SCAN+rVV10": -0.41, "HSE06-D3(BJ)": -0.58, "rev-vdW-DF2": -0.42, "RPBE": 0.25}, "agreement": "The slab's 3 methods with dispersion agree on the sign, and span 0.17 eV, or 41% of r²SCAN+rVV10's value. RPBE, without dispersion, has the opposite sign to r²SCAN+rVV10.", "zero_point_term_to_add_eV": {"r²SCAN+rVV10": 0.01}}, {"quantity": "reaction energy", "definition": "The energy of the surface after the step less that of the reactants apart. It's negative where the step releases energy.", "eV": {"r²SCAN+rVV10": -2.88, "HSE06-D3(BJ)": -3.16, "rev-vdW-DF2": -2.95, "RPBE": -1.66}, "agreement": "The slab's 3 methods with dispersion agree on the sign, and span 0.28 eV, or 10% of r²SCAN+rVV10's value. RPBE, without dispersion, has the same sign as r²SCAN+rVV10.", "zero_point_term_to_add_eV": {"r²SCAN+rVV10": 0.04}}], "states": {"about": "All of these are r²SCAN+rVV10's, unless a key names another method. An atom's number is its place in the cell, and a bonded neighbour is any atom within about 1.3 times the sum of the covalent radii, which at a saddle can be a mere contact. Energies count from the surface before the step, with any arriving gas far away. Stiff vibrations are the harmonic ones above 1300 cm⁻¹, of the atoms around the reacting bonds alone. Bader's charges are left out where their basins were doubtful, and on a slab with covalent bonds between like atoms, where their signs can mislead. Löwdin's are on another scale, and are too positive by the electrons that their orbitals miss, as their mean shows. Atoms' moments are Hirshfeld's. A slab's gap and edges are those of the whole thin slab at its k-points, surface states and underside included, so they aren't the material's own. Those points omit Γ, so they can overstate even the slab's gap, and serve only to compare states. Where a molecule has no bound empty level, its LUMO is a state of its box. The dipole is the whole cell's, and is positive where its positive end is on top.", "in_order": [{"state": "the surface before the step", "is": "a minimum", "stiff_vibrations_per_cm": [2158, 2165], "bonded_neighbours_Å": {"Si27": "Si59 2.32, Si3 2.34, Si58 2.35", "Si28": "Si59 2.32, Si4 2.34, Si60 2.35"}, "loewdin_charges_e": {"Si27": 0.01, "Si28": 0.01, "mean of all atoms": 0.04}, "moments_muB": {"cell": -2.0, "Si27": -0.59, "Si28": -0.59}, "gap_eV": {"r²SCAN+rVV10": 1.11, "HSE06-D3(BJ)": 1.45}, "band_edges_from_the_vacuum_eV": {"r²SCAN+rVV10": {"highest_filled": -5.06, "lowest_empty": -3.95}, "HSE06-D3(BJ)": {"highest_filled": -5.25, "lowest_empty": -3.8}}, "dipole_e_Å": 0.43}, {"state": "the arriving gas", "is": "a molecule of GeCl₄", "lengths_Å": {"Ge303–Cl304": 2.11}, "bonded_neighbours_Å": {"Ge303": "Cl304 2.11, Cl305 2.11, Cl306 2.11, Cl307 2.11", "Cl304": "Ge303 2.11"}, "loewdin_charges_e": {"Ge303": 1.06, "Cl304": -0.19, "mean of all atoms": 0.06}, "homo_lumo_gap_eV": {"r²SCAN+rVV10": 5.29, "HSE06-D3(BJ)": 6.33}}, {"state": "the adsorbed complex", "is": "a minimum off the path, the lowest that was found with the gas whole, which may lie at another site", "energy_eV": -0.41, "lengths_Å": {"Ge303–Cl304": 2.13, "Cl304–Si28": 3.62, "Cl304–Si27": 3.65}, "stiff_vibrations_per_cm": [2153, 2163], "bonded_neighbours_Å": {"Si27": "Si59 2.32, Si3 2.34, Si58 2.34", "Si28": "Si59 2.32, Si4 2.34, Si60 2.35", "Ge303": "Cl307 2.12, Cl305 2.12, Cl306 2.12, Cl304 2.13", "Cl304": "Ge303 2.13"}, "loewdin_charges_e": {"Si27": 0.01, "Si28": 0.01, "Ge303": 1.03, "Cl304": -0.18, "mean of all atoms": 0.04}, "moments_muB": {"cell": -2.0, "Si28": -0.56, "Si27": -0.56}, "gap_eV": {"r²SCAN+rVV10": 0.97, "HSE06-D3(BJ)": 1.32}, "dipole_e_Å": 0.44}, {"state": "the surface after the step", "is": "a minimum", "energy_eV": -2.88, "lengths_Å": {"Ge303–Si28": 2.43, "Cl304–Si27": 2.08, "Ge303–Cl304": 4.65}, "stiff_vibrations_per_cm": [2172, 2212], "bonded_neighbours_Å": {"Si27": "Cl304 2.08, Si59 2.35, Si3 2.35, Si58 2.36", "Si28": "Si4 2.37, Si59 2.38, Si60 2.38, Ge303 2.43", "Ge303": "Cl307 2.15, Cl305 2.16, Cl306 2.18, Si28 2.43", "Cl304": "Si27 2.08"}, "loewdin_charges_e": {"Si27": 0.36, "Si28": 0.03, "Ge303": 0.75, "Cl304": -0.23, "mean of all atoms": 0.04}, "gap_eV": {"r²SCAN+rVV10": 1.96, "HSE06-D3(BJ)": 2.41}, "band_edges_from_the_vacuum_eV": {"r²SCAN+rVV10": {"highest_filled": -5.57, "lowest_empty": -3.61}, "HSE06-D3(BJ)": {"highest_filled": -5.83, "lowest_empty": -3.42}}, "dipole_e_Å": -0.05}]}, "structures": {"about": "Positions in Å of the reacting groups and the atoms that hold them, with the vacuum along +z. The slab is periodic in its plane, so two bonded atoms may be printed a cell apart. The minima and saddles are r²SCAN+rVV10's.", "the surface before the step": "Si3 8.40 15.38 15.01; Si4 10.81 15.39 15.01; Si27 7.76 13.52 13.74; Si28 11.46 13.53 13.73; Si58 5.76 13.47 12.50; Si59 9.61 13.37 12.34; Si60 13.46 13.47 12.50", "the surface after the step": "Si3 8.36 15.48 14.97; Si4 10.75 15.53 14.99; Si27 7.71 13.57 13.77; Si28 11.51 13.60 13.84; Si58 5.75 13.50 12.46; Si59 9.62 13.32 12.43; Si60 13.49 13.50 12.53; Ge303 12.07 12.45 15.91; Cl304 7.51 12.00 15.12; Cl305 13.33 10.71 16.10; Cl306 13.35 13.88 16.94; Cl307 10.40 12.14 17.23"}, "run_times": ["relaxations with the learned potential PET-MAD and D3(BJ) (302 atoms): 51 s on 8 vCPUs (AMD EPYC).", "r²SCAN+rVV10 relaxation in our DFT code, with the learned potential PET-MAD choosing the steps, 2 runs (302 atoms): 612 to 679 s each on 16 vCPUs (AMD EPYC).", "a run of our DFT code that needed more memory, 2 runs (302 to 307 atoms): 156 to 257 s each on 16 vCPUs (AMD EPYC).", "r²SCAN+rVV10 single point in our DFT code, with a search for lower electronic states, 7 runs (302 to 307 atoms): 486 to 1,423 s each on 32 vCPUs (AMD EPYC, AMD EPYC 9755, Intel Xeon).", "r²SCAN+rVV10 single point in our DFT code, with a search for lower electronic states (302 atoms): 1,069 s on 16 vCPUs (AMD EPYC).", "search for the step's paths with the learned potential PET-MAD and D3(BJ), 2 runs (307 atoms): 7,261 to 16,042 s each on 16 vCPUs (AMD EPYC, Intel Xeon).", "r²SCAN+rVV10 relaxation in our DFT code, with the learned potential PET-MAD choosing the steps, 6 runs (302 to 307 atoms): 513 to 1,680 s each on 32 vCPUs (Intel Xeon).", "r²SCAN+rVV10 relaxation of a molecule in our DFT code, with the learned potential PET-MAD choosing the steps (5 atoms): 18 s on 8 vCPUs (AMD EPYC).", "r²SCAN+rVV10 single point of a molecule in our DFT code, with a search for lower electronic states (5 atoms): 20 s on 8 vCPUs (AMD EPYC).", "a run of our DFT code that needed more memory, 2 runs (307 atoms): 7,716 to 10,237 s each on 32 vCPUs (Intel Xeon).", "r²SCAN+rVV10 search for saddles and their ends in our DFT code, with the learned potential PET-MAD choosing the steps, 2 runs (307 atoms): 12,692 to 24,246 s each on 60 vCPUs (AMD EPYC, Intel Xeon).", "search for the lowest product with the learned potential PET-MAD and D3(BJ) (307 atoms): 1,449 s on 16 vCPUs (AMD EPYC).", "rev-vdW-DF2 single point of a molecule in our DFT code, with a search for lower electronic states (5 atoms): 14 s on 8 vCPUs (AMD EPYC).", "RPBE single point of a molecule in our DFT code, with a search for lower electronic states (5 atoms): 8 s on 8 vCPUs (AMD EPYC).", "HSE06-D3(BJ) single point of a molecule in our DFT code, with a search for lower electronic states (5 atoms): 18 s on 8 vCPUs (AMD EPYC).", "rev-vdW-DF2 single point in our DFT code, with a search for lower electronic states, 4 runs (302 to 307 atoms): 255 to 526 s each on 32 vCPUs (AMD EPYC).", "RPBE single point in our DFT code, with a search for lower electronic states, 3 runs (302 to 307 atoms): 304 to 513 s each on 32 vCPUs (AMD EPYC, Intel Xeon).", "HSE06-D3(BJ) single point in our DFT code, with a search for lower electronic states, 3 runs (302 to 307 atoms): 43 to 62 s each on one H200.", "RPBE single point in our DFT code, with a search for lower electronic states (307 atoms): 358 s on 16 vCPUs (AMD EPYC).", "r²SCAN+rVV10 force constants by finite differences in our DFT code (307 atoms): 4,413 s on 16 vCPUs (Intel Xeon).", "r²SCAN+rVV10 force constants by finite differences in our DFT code (5 atoms): 67 s on 8 vCPUs (AMD EPYC).", "r²SCAN+rVV10 force constants by finite differences in our DFT code, 3 runs (302 to 307 atoms): 2,701 to 5,576 s each on 32 vCPUs (AMD EPYC).", "HSE06-D3(BJ) single point in our DFT code, with a search for lower electronic states (307 atoms): 69 s on one H100."]}